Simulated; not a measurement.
{"title": "Surface group's replacement, on hydroxylated monoclinic HfO₂(-111), with 2.3 terminal OH and 2.3 bridging OH per nm²: N₂H₄ replaces a surface OH with NHNH₂, releasing H₂O", "sort": "surface group's replacement", "process": "Steps of this sort occur in a surface's treatment before or during atomic layer deposition. These molecules and this surface are one of many combinations that were calculated for comparison, and need not be a working process.", "equation": "OH* + N₂H₄ → NHNH₂* + H₂O", "notation": "A star marks what is bound to the surface.", "surface": "hydroxylated monoclinic HfO₂(-111), with 2.3 terminal OH and 2.3 bridging OH per nm²", "molecules": ["N₂H₄, hydrazine", "H₂O, water"], "series": [{"series": "on several surfaces: N₂H₄ replaces a surface OH with NHNH₂, releasing H₂O", "what_changes": "the surface", "here": "hydroxylated monoclinic HfO₂(-111), with 2.3 terminal OH and 2.3 bridging OH per nm²"}, {"series": "on hydroxylated monoclinic HfO₂(-111), with 2.3 terminal OH and 2.3 bridging OH per nm²: HY replaces a surface OH with Y, releasing H₂O", "what_changes": "the molecule HY", "here": "N₂H₄"}], "method": {"slab": "The slab was cut from the bulk crystal, with 3 trilayers, of which the lowest is held. Water was split on it, at places that were sought with the learned potential PET-MAD and ranked in r²SCAN+rVV10. Its back has the same ending, which is held too. The cell has r²SCAN+rVV10's own lattice constants. A terminal OH can lean over to bridge two Hf at almost no change of energy, so an adsorbate can move it. On the like face of ZrO₂ every OH is bridging. For this record DFT relaxed all but the 45 held atoms of the slab's 126 (Hf₃₆H₁₂O₇₈), in a periodic cell of 11.87 by 12.09 Å at 114° (1.31 nm²) that is 25 Å high. Any DFT that went into making the slab beforehand, as for its lattice constants, was done in our DFT code, another plane-wave PAW code.", "dft": "Plane-wave PAW DFT in VASP 6.6.1, with a cutoff of 500 eV, the Γ point alone, Gaussian smearing of 0.01 eV and a dipole correction. Each gas is one molecule in a box, at the same cutoff. The PAW datasets are VASP's H_GW, Hf_sv_GW, N_GW_new and O_GW_new, whose projectors are applied in real space on slabs. Structures were converged on r²SCAN+rVV10's own forces, to 0.03 eV/Å unless a doubt says otherwise, by our optimiser, in which a learned potential only chooses the next point. Each energy is then a single point from a fresh start, with its total moment held at a whole number. Where a closed shell on a slab had orbitals that polarise easily, or a narrow gap, a start with opposed moments was tried too, and a triplet if that won, if the gap was narrow or, in r²SCAN+rVV10, if one atom had filled and empty levels close together. A molecule with a small gap was tried at other total moments. Other methods began from r²SCAN+rVV10's moments, and on a slab kept an open shell's total. The lowest state is given, and that search can miss a lower one. The values in HSE06-D3(BJ), rev-vdW-DF2 and RPBE are such single points on r²SCAN+rVV10's structures, and not those methods' own minima or saddles. RPBE has no dispersion term, so can put a state that dispersion binds, as it does a large adsorbed molecule, far too high. Short launches in RPBE start each run, seed its spins, and print the charges of r²SCAN+rVV10's orbitals, which they then hold still. Their energies and forces, of which VASP can warn, aren't used.", "search": "Paths were searched with the potential PET-MAD (PET-MAD-S 1.6, learned from r²SCAN without spin), with D3(BJ) added. From 3 choices of reacting atoms it relaxed 197 poses with the bonds half made, tried to climb from 24 of them to saddles, and drove the bonds from 20 other starts, and found 19 paths, repeats included. The choices were of these sorts: in place of an OH bonded to one Hf, with the molecule's hydrogen going straight to the OH; in place of an OH bonded to one Hf, with the molecule's proton passed on by an OH bonded to two Hf; at a Hf atom bonded to six O, beside an OH bonded to one Hf, with the molecule's hydrogen going straight to the OH. A second learned potential made 131 further searches for saddles and relaxed 200 poses of the adsorbed gas. 5 of the lowest paths were then tried in DFT. The record gives one that runs downhill from the gas if there is one, and otherwise the lowest, preferring those without side reactions. Each saddle has a negative curvature in DFT, and was followed down on both sides. A lower path, or another reaction altogether, may exist. Any barrier between the gas and the path's start wasn't searched for in DFT.", "zero_point_terms": "They are harmonic, from the vibrations of 9 atoms at and around the reacting bonds, with all the others held. Each is for r²SCAN+rVV10's own states, and needn't suit a method whose value is between others. DFT's are from central differences of 0.03 Å, which soften the turning of an X–H, so that a free H₂'s or HF's reads up to about 200i cm⁻¹. "}, "known_errors": ["This sort of step hasn't been checked against measurements. Where 17 of our saddles' energies from the gas were set against experiments, mostly for small molecules on silicon and metals, r²SCAN+rVV10 was off by 0.38 eV on average (70% of their mean size), and too low in 16. On the same structures the error was 0.30 eV (55%) in rev-vdW-DF2, 0.28 eV (51%) in RPBE. These checks, and any counts of repeated searches, are from calculations in our DFT code, another code. On our DFT code's structures for 81 cases, VASP's barriers and energies differed from that code's by a mean 0.016 eV in r²SCAN+rVV10 (1.4% of their mean size), by 0.009 eV or less in HSE06-D3(BJ) and RPBE (under 1%), and by 0.031 eV in rev-vdW-DF2 (3%). In the 38 quickest of 64 cases that were repeated whole, r²SCAN+rVV10's values differed by a median 0.013 eV (1%). But three of those searches ended with another path or site, and had values up to fourfold, or 1.5 eV, apart.", "In 97 random steps of this kind, searched with one potential, a second search with twice the tries found a path more than 0.1 eV lower, or one with no barrier, in 16, where barriers averaged 0.9 eV. Three slower ones hadn't ended, and neither search can find a mechanism that wasn't among its routes.", "In our DFT code, a finer k-mesh moved barriers and reaction energies by under 0.01 eV on average (under 1%), and by 0.17 eV at most.", "Energies are electronic ones, extrapolated to no smearing, with no zero-point, thermal or entropy terms and no spin–orbit coupling. They hold for this slab and coverage, and the slab's size wasn't varied for this case."], "doubts": ["Some of these results are doubtful; see the notes after them."], "reacting_bonds": {"site_and_mechanism": "in place of an OH bonded to one Hf, with the molecule's hydrogen going straight to the OH", "bonds_to_form": ["H129–O121", "Hf97–N127"], "bonds_to_break": ["N127–H129"], "bonds_free_to_break_or_stay": ["Hf97–O121"]}, "outcome": "Two saddles were found on the path. The path's largest rise is from the adsorbed complex to the products apart.", "values": [{"quantity": "barrier", "definition": "The energy of saddle 2 less that of the adsorbed complex. It's the path's largest rise from a minimum to a later saddle. The path itself starts 0.22 eV above the latter, and no barrier between those two was calculated.", "eV": {"r²SCAN+rVV10": 0.86, "HSE06-D3(BJ)": 0.94, "rev-vdW-DF2": 0.87, "RPBE": 1.05}, "agreement": "The slab's 3 methods with dispersion span 0.08 eV, or 9% of r²SCAN+rVV10's value.", "zero_point_term_to_add_eV": {"r²SCAN+rVV10": -0.09}}, {"quantity": "saddle's energy from the gas", "definition": "The energy of saddle 2 less that of the reactants apart. It's negative where the saddle lies below the gas's level.", "eV": {"r²SCAN+rVV10": -0.92, "HSE06-D3(BJ)": -0.78, "rev-vdW-DF2": -0.76, "RPBE": 0.2}, "agreement": "The slab's 3 methods with dispersion agree on the sign, and span 0.16 eV, or 17% of r²SCAN+rVV10's value. RPBE, without dispersion, has the opposite sign to r²SCAN+rVV10.", "zero_point_term_to_add_eV": {"r²SCAN+rVV10": 0.02}}, {"quantity": "reverse barrier", "definition": "The energy of saddle 2 less that of the path's end. It's the largest such rise on the way back from the path's end.", "eV": {"r²SCAN+rVV10": 0.06, "HSE06-D3(BJ)": 0.12, "rev-vdW-DF2": 0.1, "RPBE": 0.27}, "agreement": "The slab's 3 methods with dispersion span 0.06 eV.", "zero_point_term_to_add_eV": {"r²SCAN+rVV10": -0.04}}, {"quantity": "largest rise", "definition": "Each method's own largest rise from one state to a later one, between the reactants and the products, among the states that it calculated. In r²SCAN+rVV10 it's from the adsorbed complex to the products apart.", "eV": {"r²SCAN+rVV10": 1.55, "HSE06-D3(BJ)": 1.53, "rev-vdW-DF2": 1.43, "RPBE": 1.06}, "agreement": "The slab's 3 methods with dispersion span 0.12 eV, or 8% of r²SCAN+rVV10's value.", "zero_point_term_to_add_eV": {"r²SCAN+rVV10": -0.14}}, {"quantity": "adsorption energy", "definition": "The energy of the adsorbed complex less that of the reactants apart. It's negative where the gas binds, before it reacts. Only places near the reacting sites were searched.", "eV": {"r²SCAN+rVV10": -1.78, "HSE06-D3(BJ)": -1.72, "rev-vdW-DF2": -1.63, "RPBE": -0.85}, "agreement": "The slab's 3 methods with dispersion agree on the sign, and span 0.15 eV, or 8% of r²SCAN+rVV10's value. RPBE, without dispersion, has the same sign as r²SCAN+rVV10.", "zero_point_term_to_add_eV": {"r²SCAN+rVV10": 0.11}}, {"quantity": "reaction energy", "definition": "The energy of the products apart less that of the reactants apart. It's negative where the step releases energy. The surface after was relaxed from this path's end, and may not be in its lowest form.", "eV": {"r²SCAN+rVV10": -0.23, "HSE06-D3(BJ)": -0.2, "rev-vdW-DF2": -0.2, "RPBE": 0.2}, "agreement": "The slab's 3 methods with dispersion agree on the sign, and span 0.03 eV, or 13% of r²SCAN+rVV10's value. RPBE, without dispersion, has the opposite sign to r²SCAN+rVV10.", "zero_point_term_to_add_eV": {"r²SCAN+rVV10": -0.03}}, {"quantity": "reaction energy before anything leaves", "definition": "The energy of the path's end less that of the reactants apart.", "eV": {"r²SCAN+rVV10": -0.97, "HSE06-D3(BJ)": -0.9, "rev-vdW-DF2": -0.86, "RPBE": -0.06}, "agreement": "The slab's 3 methods with dispersion agree on the sign, and span 0.11 eV, or 11% of r²SCAN+rVV10's value. RPBE, without dispersion, has the same sign as r²SCAN+rVV10.", "zero_point_term_to_add_eV": {"r²SCAN+rVV10": 0.05}}, {"quantity": "desorption energy of what leaves", "definition": "The energy of the products apart less that of the path's end. It includes the surface's relaxation afterwards, and no barrier to it was searched for.", "eV": {"r²SCAN+rVV10": 0.74, "HSE06-D3(BJ)": 0.71, "rev-vdW-DF2": 0.66, "RPBE": 0.27}, "agreement": "The slab's 3 methods with dispersion agree on the sign, and span 0.08 eV, or 11% of r²SCAN+rVV10's value. RPBE, without dispersion, has the same sign as r²SCAN+rVV10.", "zero_point_term_to_add_eV": {"r²SCAN+rVV10": -0.09}}], "rate_constants": {"about": "log₁₀ of rates in s⁻¹ over one saddle at one site, by harmonic transition-state theory. Each takes its method's energies, and r²SCAN+rVV10's quantum vibrations of the atoms that the zero-point terms cover, with those under 50 cm⁻¹ raised to that. The spread is that of the methods with dispersion. It isn't the whole error, since tunnelling, other paths, anharmonic motion and the other atoms' entropy are left out. None is given where a barrier is too low for the theory, or from a molecule that the method binds by under 3kT. They haven't been checked against measurements, and aren't rates of growth or etching.", "tables": [{"of": "From the adsorbed complex over saddle 2. The molecule can desorb instead, so this doesn't rank gases by how readily they react. The products lie above this saddle, so the whole step can be far slower.", "rates": [{"celsius": 100, "log10_per_second": {"r²SCAN+rVV10": 1.9, "HSE06-D3(BJ)": 0.8, "rev-vdW-DF2": 1.8, "RPBE": -0.7}, "spread_in_decades": 1.1}, {"celsius": 200, "log10_per_second": {"r²SCAN+rVV10": 4.1, "HSE06-D3(BJ)": 3.3, "rev-vdW-DF2": 4.1, "RPBE": 2.1}, "spread_in_decades": 0.8}, {"celsius": 300, "log10_per_second": {"r²SCAN+rVV10": 5.6, "HSE06-D3(BJ)": 4.9, "rev-vdW-DF2": 5.5, "RPBE": 3.9}, "spread_in_decades": 0.7}, {"celsius": 400, "log10_per_second": {"r²SCAN+rVV10": 6.6, "HSE06-D3(BJ)": 6.0, "rev-vdW-DF2": 6.5, "RPBE": 5.1}, "spread_in_decades": 0.6}]}, {"of": "Backwards from the path's end over saddle 2. The molecule can desorb instead, so this doesn't rank gases by how readily they react.", "rates": [{"celsius": 100, "log10_per_second": {"r²SCAN+rVV10": null, "HSE06-D3(BJ)": 11.0, "rev-vdW-DF2": 11.3, "RPBE": 9.1}}, {"celsius": 200, "log10_per_second": {"r²SCAN+rVV10": null, "HSE06-D3(BJ)": 11.2, "rev-vdW-DF2": 11.5, "RPBE": 9.7}}, {"celsius": 300, "log10_per_second": {"r²SCAN+rVV10": null, "HSE06-D3(BJ)": 11.3, "rev-vdW-DF2": 11.6, "RPBE": 10.1}}, {"celsius": 400, "log10_per_second": {"r²SCAN+rVV10": null, "HSE06-D3(BJ)": 11.4, "rev-vdW-DF2": 11.6, "RPBE": 10.4}}]}]}, "notes": ["A separate search over sites and conformers found no product of this equation alone that lies more than 0.05 eV below this path's.", "HSE06-D3(BJ)'s exact exchange is on VASP's coarser grid (PRECFOCK = Fast). "], "states": {"about": "All of these are r²SCAN+rVV10's, unless a key names another method. An atom's number is its place in the cell, and a bonded neighbour is any atom within about 1.3 times the sum of the covalent radii, which at a saddle can be a mere contact. Energies count from the surface before the step, with any arriving gas far away. An imaginary wavenumber is from DFT's curvature along a direction that the optimiser's model gave, so its size is roughly a lower limit. Stiff vibrations are the harmonic ones above 1300 cm⁻¹, of the atoms around the reacting bonds alone. A slab's gap and edges are those of the whole thin slab at its k-points, surface states and underside included, so they aren't the material's own. Where a molecule has no bound empty level, its LUMO is a state of its box. The dipole is the whole cell's, and is positive where its positive end is on top. Bader's charges are from VASP's smooth valence density, in basins that critic2 found, and in tests lay up to 0.23 e from those of our DFT code (about 6% of Si's, and 10% of H's). ", "in_order": [{"state": "the surface before the step", "is": "a minimum", "lengths_Å": {"Hf97–O121": 2.04}, "stiff_vibrations_per_cm": [3812], "bonded_neighbours_Å": {"Hf97": "O121 2.04, O95 2.07, O88 2.12, O105 2.15, O109 2.19, O85 2.19, O78 2.32", "O121": "H124 0.96, Hf97 2.04"}, "bader_charges_e": {"Hf97": 2.65, "O121": -1.28}, "gap_eV": {"r²SCAN+rVV10": 4.84, "HSE06-D3(BJ)": 5.93}, "band_edges_from_the_vacuum_eV": {"r²SCAN+rVV10": {"highest_filled": -7.02, "lowest_empty": -2.18}, "HSE06-D3(BJ)": {"highest_filled": -7.76, "lowest_empty": -1.83}}, "dipole_e_Å": 0.0}, {"state": "the arriving gas", "is": "a molecule of N₂H₄", "lengths_Å": {"N127–H129": 1.02}, "stiff_vibrations_per_cm": [1328, 1666, 1680, 3418, 3430, 3524, 3530], "bonded_neighbours_Å": {"N127": "H130 1.01, H129 1.02, N128 1.43", "H129": "N127 1.02"}, "bader_charges_e": {"N127": -0.81, "H129": 0.4}, "homo_lumo_gap_eV": {"r²SCAN+rVV10": 5.76, "HSE06-D3(BJ)": 6.31}}, {"state": "the adsorbed complex", "is": "a minimum off the path, the lowest that was found with the gas whole, which may lie at another site", "energy_eV": -1.78, "lengths_Å": {"N127–H129": 1.02, "N127–Hf101": 2.34, "H129–Hf101": 2.74}, "stiff_vibrations_per_cm": [1371, 1654, 1665, 3262, 3406, 3467, 3498, 3792], "bonded_neighbours_Å": {"Hf101": "O80 2.06, O105 2.12, O95 2.15, O113 2.15, O111 2.16, O89 2.23, N127 2.34", "N127": "H129 1.02, H130 1.03, N128 1.44, Hf101 2.34", "H129": "N127 1.02"}, "bader_charges_e": {"Hf101": 2.65, "N127": -0.94, "H129": 0.48, "sum over the atoms from the gas": 0.09}, "gap_eV": {"r²SCAN+rVV10": 4.79, "HSE06-D3(BJ)": 5.86}, "dipole_e_Å": 0.38, "other_bonds_since_the_reactants": "Hf101–N127 formed"}, {"state": "the path's start", "is": "a minimum", "energy_eV": -1.56, "lengths_Å": {"H129–O121": 3.87, "Hf97–N127": 3.92, "N127–H129": 1.02, "Hf97–O121": 2.03}, "other_bonds_since_the_reactants": "Hf107–N128 formed"}, {"state": "saddle 1", "is": "a saddle", "energy_eV": -1.49, "lengths_Å": {"H129–O121": 3.03, "Hf97–N127": 3.35, "N127–H129": 1.02, "Hf97–O121": 2.06}, "angles_deg": {"N127–H129–O121": 79, "Hf97–O121–H129": 99, "H129–N127–Hf97": 118, "O121–Hf97–N127": 62}, "stiff_vibrations_per_cm": [1378, 1617, 1627, 3381, 3417, 3502, 3521, 3825], "bonded_neighbours_Å": {"Hf97": "O121 2.06, O95 2.07, O88 2.14, O105 2.15, O109 2.17, O85 2.20, O78 2.34", "O121": "H124 0.96, Hf97 2.06", "N127": "H130 1.02, H129 1.02, N128 1.43", "H129": "N127 1.02"}, "bader_charges_e": {"Hf97": 2.66, "O121": -1.29, "N127": -0.84, "H129": 0.43}, "gap_eV": {"r²SCAN+rVV10": 4.84, "HSE06-D3(BJ)": 5.86}, "dipole_e_Å": 0.6, "other_bonds_since_the_reactants": "Hf107–N128 formed"}, {"state": "intermediate 1", "is": "a minimum", "energy_eV": -1.53, "lengths_Å": {"H129–O121": 2.24, "Hf97–N127": 2.78, "N127–H129": 1.02, "Hf97–O121": 2.1}, "other_bonds_since_the_reactants": "Hf107–N128 formed"}, {"state": "saddle 2", "is": "a saddle", "energy_eV": -0.92, "lengths_Å": {"H129–O121": 1.07, "Hf97–N127": 2.34, "N127–H129": 1.49, "Hf97–O121": 2.59}, "angles_deg": {"N127–H129–O121": 153, "Hf97–O121–H129": 70, "H129–N127–Hf97": 75, "O121–Hf97–N127": 61}, "stiff_vibrations_per_cm": [1431, 1586, 1675, 1942, 3419, 3469, 3517, 3784], "bonded_neighbours_Å": {"Hf97": "O95 2.07, O109 2.14, O85 2.17, O88 2.17, O105 2.17, O78 2.28, O121 2.59, N127 2.34", "O121": "H124 0.96, H129 1.07, Hf97 2.59", "N127": "H130 1.02, N128 1.47, Hf97 2.34", "H129": "O121 1.07"}, "bader_charges_e": {"Hf97": 2.64, "O121": -1.31, "N127": -0.95, "H129": 0.63}, "gap_eV": {"r²SCAN+rVV10": 4.07, "HSE06-D3(BJ)": 5.05}, "dipole_e_Å": 0.48, "other_bonds_since_the_reactants": "Hf107–N128 formed"}, {"state": "the path's end", "is": "a minimum", "energy_eV": -0.97, "lengths_Å": {"H129–O121": 1.01, "Hf97–N127": 2.23, "N127–H129": 1.75, "Hf97–O121": 3.31}, "stiff_vibrations_per_cm": [1437, 1589, 1649, 2916, 3411, 3462, 3510, 3814], "bonded_neighbours_Å": {"Hf97": "O95 2.07, O109 2.14, O85 2.15, O105 2.17, O88 2.17, O78 2.24, N127 2.23", "O121": "H124 0.96, H129 1.01", "N127": "H130 1.02, N128 1.47, Hf97 2.23", "H129": "O121 1.01"}, "bader_charges_e": {"Hf97": 2.62, "O121": -1.3, "N127": -0.95, "H129": 0.65}, "gap_eV": {"r²SCAN+rVV10": 3.95, "HSE06-D3(BJ)": 4.93}, "dipole_e_Å": 0.39, "other_bonds_since_the_reactants": "Hf107–N128 formed"}, {"state": "the surface after the step", "is": "a minimum", "lengths_Å": {"Hf97–N127": 2.18}, "stiff_vibrations_per_cm": [1435, 1590, 3424, 3469, 3520], "bonded_neighbours_Å": {"Hf97": "O95 2.08, O109 2.13, O105 2.16, O85 2.16, O88 2.19, O78 2.25, N127 2.18", "N127": "H130 1.02, N128 1.46, Hf97 2.18, Hf107 2.79"}, "bader_charges_e": {"Hf97": 2.61, "N127": -0.95}, "gap_eV": {"r²SCAN+rVV10": 3.7, "HSE06-D3(BJ)": 4.62}, "band_edges_from_the_vacuum_eV": {"r²SCAN+rVV10": {"highest_filled": -5.27, "lowest_empty": -1.57}, "HSE06-D3(BJ)": {"highest_filled": -5.88, "lowest_empty": -1.25}}, "dipole_e_Å": 0.47, "other_bonds_since_the_reactants": "Hf107–N127 and Hf107–N128 formed"}, {"state": "the leaving gas", "is": "a molecule of H₂O", "lengths_Å": {"H129–O121": 0.96}, "stiff_vibrations_per_cm": [1628, 3778, 3882], "bonded_neighbours_Å": {"O121": "H129 0.96, H124 0.96", "H129": "O121 0.96"}, "bader_charges_e": {"O121": -1.22, "H129": 0.61}, "homo_lumo_gap_eV": {"r²SCAN+rVV10": 7.2, "HSE06-D3(BJ)": 7.96}}]}, "structures": {"about": "Positions in Å of the reacting groups and the atoms that hold them, with the vacuum along +z. The slab is periodic in its plane, so two bonded atoms may be printed a cell apart. The minima and saddles are r²SCAN+rVV10's.", "the path's start": "O78 -3.96 9.31 12.50; O85 -2.40 10.89 13.95; O88 -3.19 7.32 14.08; O95 -5.62 8.74 14.67; Hf97 -3.62 9.28 14.80; O105 -4.71 11.13 14.99; Hf107 -0.62 10.84 15.11; O109 -1.56 8.89 15.38; O121 -3.99 8.76 16.72; H124 -3.34 9.05 17.37; N127 -2.18 11.11 17.95; N128 -0.86 10.87 17.44; H129 -2.13 11.32 18.95; H130 -2.52 11.94 17.47; H131 -0.57 9.93 17.69; H132 -0.15 11.52 17.80", "saddle 1": "O78 -3.97 9.31 12.52; O85 -2.40 10.89 13.95; O88 -3.19 7.33 14.08; O95 -5.61 8.75 14.74; Hf97 -3.61 9.28 14.84; O105 -4.71 11.12 15.00; Hf107 -0.61 10.86 15.11; O109 -1.56 8.87 15.41; O121 -3.95 8.51 16.72; H124 -3.14 8.43 17.24; N127 -2.50 11.04 17.46; N128 -1.09 10.79 17.38; H129 -2.87 10.81 18.38; H130 -2.63 12.03 17.28; H131 -0.92 9.80 17.53; H132 -0.52 11.33 18.03", "saddle 2": "O78 -3.98 9.31 12.57; O85 -2.36 10.92 13.89; O88 -3.20 7.33 14.10; O95 -5.52 8.80 15.07; Hf97 -3.54 9.35 14.82; O105 -4.73 11.17 14.83; Hf107 -0.65 10.87 15.14; O109 -1.53 8.84 15.31; O121 -3.66 8.14 17.10; H124 -2.86 7.64 17.29; N127 -2.97 10.51 16.77; N128 -1.58 10.67 17.21; H129 -3.43 9.17 17.24; H130 -3.47 11.34 17.04; H131 -1.29 9.84 17.73; H132 -1.52 11.47 17.84", "the path's end": "O78 -3.97 9.32 12.55; O85 -2.35 10.94 13.88; O88 -3.21 7.33 14.10; O95 -5.50 8.81 15.13; Hf97 -3.54 9.38 14.75; O105 -4.74 11.19 14.76; Hf107 -0.65 10.87 15.15; O109 -1.55 8.83 15.28; O121 -3.69 7.83 17.67; H124 -2.85 7.38 17.81; N127 -3.06 10.32 16.71; N128 -1.69 10.56 17.18; H129 -3.48 8.79 17.43; H130 -3.62 11.10 17.05; H131 -1.36 9.74 17.70; H132 -1.69 11.35 17.82"}, "notes_on_the_results": {"doubts": ["In the adsorbed complex, from which the barrier counts, the gas is bonded to Hf101 and not to the reacting site. By the saddle that hold has given way to Hf107–N128, and the value includes that change."]}, "run_times": ["search for the step's paths with the learned potential PET-MAD and D3(BJ) (132 atoms): 7,900 s on 16 vCPUs (AMD EPYC).", "first guesses at the step's saddles with the learned potential PET-MAD and D3(BJ) (132 atoms): 432 s on 16 vCPUs (AMD EPYC).", "searches for saddles and their ends with a learned potential, and not DFT, 3 runs (132 atoms): 24 to 511 s each on one shared H100.", "turning groups about their bonds, with no energies: 3 s on 4 vCPUs (Intel Xeon).", "relaxations with a learned potential, and not DFT, 2 runs (129 to 132 atoms): 30 to 35 s each on one shared H100.", "checks of the proposed structures with the learned potential PET-MAD and D3(BJ), 2 runs (132 atoms): 27 to 310 s each on 8 vCPUs (AMD EPYC, Intel Xeon).", "r²SCAN+rVV10 relaxation in VASP, with the learned potential PET-MAD choosing the steps, 9 runs (126 to 132 atoms): 501 to 1,982 s each on 32 vCPUs (AMD EPYC).", "r²SCAN+rVV10 single point in VASP, after a rough start in RPBE, 14 runs (126 to 132 atoms): 289 to 2,218 s each on 32 vCPUs (AMD EPYC, Intel Xeon).", "r²SCAN+rVV10 relaxation of a molecule in VASP, with the learned potential PET-MAD choosing the steps, 2 runs (3 to 6 atoms): 114 to 188 s each on 8 vCPUs (AMD EPYC).", "r²SCAN+rVV10 single point of a molecule in VASP, after a rough start in RPBE, 2 runs (3 to 6 atoms): 106 to 118 s each on 8 vCPUs (AMD EPYC).", "r²SCAN+rVV10 search for saddles and their ends in VASP, with the learned potential PET-MAD choosing the steps (132 atoms): 14,949 s on 32 vCPUs (AMD EPYC).", "search for the lowest product with the learned potential PET-MAD and D3(BJ) (132 atoms): 493 s on 16 vCPUs (AMD EPYC).", "rev-vdW-DF2 single point of a molecule in VASP, after a rough start in RPBE, 2 runs (3 to 6 atoms): 43 to 44 s each on 8 vCPUs (AMD EPYC).", "RPBE single point of a molecule in VASP, after a rough start in RPBE, 2 runs (3 to 6 atoms): 21 to 24 s each on 8 vCPUs (AMD EPYC).", "HSE06-D3(BJ) single point of a molecule in VASP, after a rough start in RPBE, 2 runs (3 to 6 atoms): 22 to 35 s each on 8 vCPUs (AMD EPYC, Intel Xeon).", "rev-vdW-DF2 single point in VASP, after a rough start in RPBE, 6 runs (126 to 132 atoms): 301 to 721 s each on 16 vCPUs (AMD EPYC, Intel Xeon).", "RPBE single point in VASP, after a rough start in RPBE, 6 runs (126 to 132 atoms): 233 to 563 s each on 16 vCPUs (AMD EPYC, Intel Xeon).", "HSE06-D3(BJ) single point in VASP, after a rough start in RPBE, 6 runs (126 to 132 atoms): 1,168 to 3,750 s each on 32 vCPUs (AMD EPYC, Intel Xeon).", "r²SCAN+rVV10 force constants by finite differences in VASP, 6 runs (126 to 132 atoms): 3,080 to 20,860 s each on 32 vCPUs (AMD EPYC, Intel Xeon).", "r²SCAN+rVV10 force constants by finite differences in VASP, 2 runs (3 to 6 atoms): 475 to 969 s each on 8 vCPUs (AMD EPYC)."]}